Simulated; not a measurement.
{"formula": "Ta2O5", "space_group": "P2/m", "property": "refractive index and optical absorption", "method": {"name": "r²SCAN by independent particles, moved to HSE06's gap, without excitons, local fields, phonons or spin–orbit coupling", "program": "dft", "known_error": "In our tests on 54 crystals with direct gaps over 1.2 eV, it missed the refractive index measured below the gap by 3% on average, while Abbe numbers were about a quarter too high, and absorption near the edge was often only half the measured."}, "notes": ["The onsets share the error of HSE06's gap. In our tests on 25 oxides of early transition metals to which it gave 2 to 4 eV, HSE06 missed the measured gap, mostly an edge of absorption, by 0.4 eV on average, and was usually too wide.", "Coordinates of k are in the reciprocal axes of the conventional cell.", "The remaining notes are on the crystal's structure and ground state.", "The gap in r²SCAN is typically 20 to 30% too narrow, by our tests."], "caution": "The crystal's structure or ground state is in some doubt; see the notes after the results.", "structure": {"cell": {"a": 6.288, "b": 3.781, "c": 40.743, "beta": 91.92}, "sites": [["Ta", "2m", 0.2107, 0, 0.9311], ["Ta", "2m", 0.2222, 0, 0.6572], ["Ta", "2m", 0.2358, 0, 0.3836], ["Ta", "2m", 0.2406, 0, 0.8415], ["Ta", "2m", 0.2479, 0, 0.1102], ["Ta", "2m", 0.254, 0, 0.5678], ["Ta", "2m", 0.2677, 0, 0.2942], ["Ta", "2m", 0.2795, 0, 0.0208], ["Ta", "2m", 0.2872, 0, 0.7464], ["Ta", "2m", 0.3009, 0, 0.4727], ["Ta", "2m", 0.3146, 0, 0.1991], ["O", "1a", 0, 0, 0], ["O", "2m", 0.0034, 0, 0.2716], ["O", "2m", 0.0103, 0, 0.4547], ["O", "2m", 0.0244, 0, 0.1809], ["O", "2m", 0.0851, 0, 0.885], ["O", "2m", 0.0968, 0, 0.6112], ["O", "2m", 0.1104, 0, 0.3376], ["O", "2m", 0.1233, 0, 0.0642], ["O", "2m", 0.3578, 0, 0.796], ["O", "2m", 0.3716, 0, 0.5224], ["O", "2m", 0.3842, 0, 0.9747], ["O", "2m", 0.3853, 0, 0.2488], ["O", "2m", 0.39, 0, 0.7012], ["O", "2m", 0.4036, 0, 0.4276], ["O", "2m", 0.4175, 0, 0.154], ["O", "2m", 0.4808, 0, 0.9103], ["O", "2m", 0.4932, 0, 0.6368], ["O", "2n", 0.1845, 0.5, 0.9382], ["O", "2n", 0.1966, 0.5, 0.6641], ["O", "2n", 0.2103, 0.5, 0.3905], ["O", "2n", 0.2223, 0.5, 0.1171], ["O", "2n", 0.2565, 0.5, 0.7523], ["O", "2n", 0.2702, 0.5, 0.4787], ["O", "2n", 0.2762, 0.5, 0.849], ["O", "2n", 0.2834, 0.5, 0.2051], ["O", "2n", 0.2896, 0.5, 0.5753], ["O", "2n", 0.3033, 0.5, 0.3017], ["O", "2n", 0.3089, 0.5, 0.0279]], "relaxed_in": "r²SCAN", "starting_structure": "a calculated one from the Materials Project"}, "values": {"refractive_index_at_long_wavelengths": 2.16, "electronic_permittivity": 4.67, "refractive_index_at_589_nm": 2.22, "refractive_index_at_589_nm_by_polarisation": {"at 26° from c": 2.1, "at 28° from a": 2.17, "along b": 2.38}, "birefringence_at_long_wavelengths": 0.249, "birefringence_at_589_nm": 0.281, "abbe_number": 27, "onset_of_direct_absorption_at_1_per_μm_eV": 4.83, "onset_above_band_gap_eV": 0.93, "onset_of_direct_absorption_at_10_per_μm_eV": 5.02, "direct_absorption_at_589_nm_per_μm": 0, "efficiency_of_an_ideal_solar_cell_0.5_μm_thick_by_direct_absorption_percent": 0.0}, "measured": ["Measured on Ta2O5 (phase not stated): electronic permittivity 4.84 (refractive index squared).", "Measured on Ta2O5 (phase not stated): refractive index 2.24 (single crystal, at 514.5 nm).", "Measured on Ta2O5 (phase not stated): refractive index 2.28 (at 400 nm)."], "ground_state": {"method": "r²SCAN", "program": "dft", "energy_above_hull_meV_per_atom": 26, "magnetic_order": "none"}, "notes_on_the_results": {"notes": ["Every transition is moved up by 1.08 eV, which makes the least direct gap 4.13 eV, as in HSE06. The band gap in HSE06 is 3.89 eV, and without phonons nothing is absorbed between the two.", "The transition across r²SCAN's least direct gap, at the zone-boundary point k = (0, 0.5, 0), is forbidden or nearly so: its Kane energy 2|p|²/m is under 0.01 eV. The first transition at that point whose mean Kane energy is 1 eV or more lies 2.10 eV higher.", "Direct absorption that is under 1 per μm, but can still matter in a thick piece, begins at the least direct gap of 4.13 eV.", "Some polarisation reaches 1 per μm at 4.79 eV, and at 4.99 eV all of them do, a spread of 0.21 eV. The first polarisation lies along b and the last at 12° from a, 90° apart.", "Up to 11 eV, the mean ε₂, smoothed by 0.1 eV, has a peak of 8.0 at 6.7 eV.", "The remaining notes are on the crystal's structure and ground state.", "The crystal's relaxation began in space group Pm with 77 atoms in the primitive cell, and ended within 0.03 Å of the higher symmetry of space group P2/m.", "The crystal lies 26 meV per atom above another structure of this formula, one built by analogy with a form of Nb₂O₅, in space group C2/c.", "Another structure of this formula, one from the Materials Project in space group C2/m, lies 12 meV per atom below the crystal."]}, "run_times": {"this_property": ["HSE06 single point with band energies (77 atoms, 15 k-points, bands at 3 k-points): 1.8 min on 32 vCPUs (AMD EPYC).", "r²SCAN single point with independent-particle optics (77 atoms, 32 k-points, 632 bands, k·p interpolation between the k-points): 5.3 min on 16 vCPUs (AMD EPYC).", "r²SCAN single point with independent-particle optics (77 atoms, 32 k-points, 1 k-point for the optics, 225 empty bands): 2.6 min on 16 vCPUs (AMD EPYC).", "Together these used 3.1 vCPU-hours."]}}